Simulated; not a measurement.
{"formula": "In2O3", "space_group": "Ia-3", "property": "barrier to an ion's migration", "of": {"ion": "O", "charge": -2, "mechanism": "vacancy", "path": "the easiest"}, "method": {"name": "r²SCAN in a supercell, on paths from nudged elastic bands in the learned potential PET-MAD", "program": "The DFT code, with UPET 0.3.1 and ASE 3.30 for the paths", "known_error": "For doubly charged ions in crystals without moments we have compared only four barriers with measurements, which plain r²SCAN missed by 0.1 to 0.3 eV, three of them too low."}, "notes": ["The barrier is the least energy, above the lowest form of one isolated vacancy, at which the hops that were found join into an endless path. The energy to make the vacancy, its binding to other defects, and zero-point motion are left out.", "The supercell has 80 atoms and repeats every 10.2 Å, with the crystal's lattice held. The vacancy is made by removing O²⁻, against a uniform background charge, so no polaron goes with it.", "The potential's own values, the neighbours at the saddle and the size corrections come from structures that the learned potential PET-MAD relaxed and DFT didn't. The potential was trained on r²SCAN, and has no notion of charge.", "Each energy has its own size correction, for the strain between the defect and its periodic copies, which the potential finds in a cell of 320 atoms. By a sum over point charges, the charge's interaction with its copies makes the barrier too high by about 0.5 eV divided by the static permittivity, which wasn't calculated.", "Fixed settings of the search for hops, unless a run says otherwise: BFGS relaxes the defect's forms to 0.015 eV/Å or for 150 steps, whichever comes first. A band starts with 5 to 9 images between its ends, and has springs of 1 eV/Å² and the improved tangent. FIRE moves it to 0.3 eV/Å or for 25 steps, and then, with its top image climbing and looser limits for the others, to 0.04 eV/Å or for 80 steps. A band that passes a resting place is split there. A top image that hasn't settled is then moved on its own, by BFGS. A hop is given up if its ends relax to other places, if over 0.12 eV/Å is left on its top image, or if an atom jumps over 2.2 Å between images. In a larger cell BFGS relaxes each form and saddle to 0.01 eV/Å or for 110 steps, with a saddle kept from moving along its band. Any band still running 120 minutes into the search is stopped, and so is any relaxation at 180 minutes.", "Fixed settings of DFT's correction of a hop: it takes up to 10 quasi-Newton steps, which start from the potential's force constants and move no atom over 0.2 Å. They end once the next is predicted to change the energy by under 0.02 eV, or 0.06 after the last that is allowed, and that change is added. A saddle whose first forces reach 0.15 eV/Å (rms) is also tested by a step off it, if any step is left.", "The remaining notes are on the crystal's structure and ground state.", "The gap of an oxide of Zn, Cd, In or tetravalent Sn in r²SCAN is often half the real one."], "caution": "Some of these results are doubtful; see the notes after them.", "structure": {"cell": {"a": 10.158}, "sites": [["In", "8a", 0, 0, 0], ["In", "24d", 0.2839, 0, 0.25], ["O", "48e", 0.0954, 0.1402, 0.6321]], "relaxed_in": "r²SCAN", "starting_structure": "a measured one from the Crystallography Open Database"}, "values": {"barrier_eV": 0.86, "path_crosses_the_crystal": "in all three directions", "hops_calculated_in_DFT": [{"between": "two O sites", "length_Å": 2.81, "saddle_above_the_lowest_form_eV": 0.86}], "neighbours_of_the_moving_ion": {"at_the_limiting_saddle": "2 In at 2.01 Å and 2 O at 2.66 to 2.72 Å", "nearest_other_atom_there": "In at 2.88 Å", "nearest_In_there_had_they_not_moved": "1.81 to 1.84 Å", "nearest_In_when_it_is_on_its_lattice_site": "4 at 2.14 to 2.23 Å"}, "size_correction_in_the_barrier_eV": -0.06, "by_the_learned_potential_alone": {"barrier_eV": 0.92, "energies_along_the_limiting_hop_without_size_correction_eV": [0.0, 0.25, 0.67, 0.98, 0.76, 0.32, 0.01], "limiting_hop_bows_by_Å": 0.5}}, "ground_state": {"method": "r²SCAN", "program": "dft", "energy_above_hull_meV_per_atom": 0, "magnetic_order": "none"}, "notes_on_the_results": {"notes": ["For the vacancy and the saddle, DFT's energy is that of a structure which the potential relaxed and DFT didn't, since DFT's forces on it were already small. The path also needs 1 other kind of hop, with a lower saddle, which this calculation left to the potential.", "On the potential's vacancy and saddle, r²SCAN found forces of 0.05 eV/Å (rms), so small that the energy to be gained by relaxing was only estimated.", "In the supercell the potential has 0.98 eV for the saddle that limits its own easiest path, and on the same structures, with no atom moved, a second potential, PET-OMat, has 0.96 eV.", "The search follows a limited number of forms and hops, and can miss a lower path. Of 7 candidate hops, 5 were followed to a saddle."]}, "run_times": {"this_property": ["The learned potential PET-MAD, relaxations and nudged elastic bands for a vacancy's hops (79 atoms, at least 5 paths, minima and saddles relaxed again with 319 atoms): 8.3 min on 16 vCPUs (AMD EPYC).", "The learned potential PET-MAD, finite-difference Hessian to precondition DFT's steps, 2 runs (79 atoms): 77 to 78 s each on 4 vCPUs (AMD EPYC).", "r²SCAN single point, 2 runs (79 atoms, 1 k-point, charged cell): 38 s each on 4 vCPUs (Intel Xeon).", "Together these used 2.5 vCPU-hours."]}}